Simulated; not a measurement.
{"formula": "Ba2AlSbO6", "space_group": "Fm-3m", "property": "elastic stiffness", "method": {"name": "r²SCAN, from the stresses under strains of about 1% with the atoms relaxed, at 0 K", "program": "dft", "known_error": "In our tests of r²SCAN on semiconductors and insulators without moments, the bulk modulus was typically 6% from the measured one (167 crystals), and the shear modulus 4%, mostly too high (57)."}, "notes": ["The constants are the independent ones, in Voigt's notation.", "The first three moduli are a polycrystal's, as Hill's means of Reuss's and Voigt's bounds, and they give the sound speeds and the Debye temperature. The hydrostatic bulk modulus is a single crystal's, in the limit of zero pressure. The minimum conductivity is Cahill's estimate of what vibrations alone would carry in the same solid fully disordered, at high temperature, and isn't the crystal's.", "An elastically stable crystal can still have unstable vibrations.", "The values leave out spin–orbit coupling.", "The remaining notes are on the crystal's structure and ground state.", "The gap in r²SCAN is typically 20 to 30% too narrow, by our tests."], "values": {"bulk_modulus_GPa": 166, "shear_modulus_GPa": 103, "young_modulus_GPa": 256, "poisson_ratio": 0.24, "elastically_stable": true, "elastic_constants_GPa": {"C11": 249, "C12": 125, "C44": 145}, "density_g_per_cm3": 6.81, "hydrostatic_bulk_modulus_GPa": 166, "bulk_modulus_bounds_GPa": [166, 166], "shear_modulus_bounds_GPa": [94.4, 112], "universal_anisotropy_index": 0.92, "bulk_over_shear_modulus": 1.61, "young_moduli_along_x_y_z_GPa": [166, 166, 166], "linear_compressibilities_along_x_y_z_per_TPa": [2.01, 2.01, 2.01], "longitudinal_sound_speed_km_per_s": 6.67, "transverse_sound_speed_km_per_s": 3.89, "mean_sound_speed_km_per_s": 4.31, "debye_temperature_K": 551, "minimum_lattice_thermal_conductivity_W_per_m_K": 1.5}, "structure": {"cell": {"a": 7.971}, "sites": [["Ba", "8c", 0.25, 0.25, 0.25], ["Al", "4a", 0, 0, 0], ["Sb", "4b", 0.5, 0.5, 0.5], ["O", "24e", 0.2477, 0, 0]], "relaxed_in": "r²SCAN", "starting_structure": "a calculated one from the Alexandria database"}, "ground_state": {"method": "r²SCAN", "program": "dft", "energy_above_hull_meV_per_atom": 14, "magnetic_order": "none"}, "notes_on_the_results": {"notes": ["The remaining notes are on the crystal's structure and ground state.", "Another structure of this formula, one from our own calculations in space group R-3m, lies 9 meV per atom below the crystal."]}, "run_times": {"this_property": ["r²SCAN relaxation in a fixed cell for the elastic constants, 2 runs (10 atoms, 5×5×5 k-mesh, 4 steps): 19 to 20 s each on 4 vCPUs (AMD EPYC)."]}}